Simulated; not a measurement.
{"formula": "HgCd2SeS2", "space_group": "Cmc2_1", "property": "electric field gradients and quadrupole couplings", "method": {"name": "r²SCAN+rVV10", "program": "dft", "known_error": "These runs use's own PAW data, which differ from the ground state's."}, "notes": ["The gradients are for atoms at rest. Vzz is the tensor's principal value of largest size. A coupling is the size of eQVzz/h, for the isotope's tabulated quadrupole moment Q (Stone, IAEA, INDC(NDS)-0833, 2021).", "Spin–orbit coupling is left out, which can move the gradients at and beside Hg. In our tests it moved some heavy elements' by next to nothing, and Bi's in Bi₂Se₃ by over half.", "We haven't compared a gradient at Hg with measurement, so the known error doesn't cover it.", "The remaining notes are on the crystal's structure and ground state.", "Without spin–orbit coupling, a narrow gap in r²SCAN+rVV10 of a compound of Sb, Te, Hg or Tl can be too wide as well as too narrow."], "caution": "Some of these results are doubtful; see the notes after them.", "values": {"sites": {"Hg": {"Vzz_1e21_V_per_m2": -3.83, "asymmetry": 0.92, "Vzz_axis": "along a", "isotope": "201Hg", "quadrupole_coupling_size_MHz": 35.9, "highest_NQR_line_MHz": 20.3}, "Cd": {"Vzz_1e21_V_per_m2": 1.62, "asymmetry": 0.04}, "Se": {"Vzz_1e21_V_per_m2": -5.69, "asymmetry": 0.96}, "S": {"Vzz_1e21_V_per_m2": 2.53, "asymmetry": 0.2, "isotope": "33S", "quadrupole_coupling_size_MHz": 4.25, "highest_NQR_line_MHz": 2.14}}}, "structure": {"cell": {"a": 12.621, "b": 7.283, "c": 6.867}, "sites": [["Hg", "4a", 0, 0.1787, 0], ["Cd", "8b", 0.1721, 0.3382, 0.4845], ["Se", "4a", 0, 0.1709, 0.612], ["S", "8b", 0.1697, 0.3367, 0.1152]], "relaxed_in": "r²SCAN+rVV10", "starting_structure": "a calculated one from the Alexandria database"}, "ground_state": {"method": "r²SCAN+rVV10", "program": "dft", "energy_above_hull_meV_per_atom": 29, "magnetic_order": "none"}, "notes_on_the_results": {"notes": ["Where the asymmetry is near 1, Vzz's sign and axis say little."]}, "run_times": {"this_property": ["r²SCAN+rVV10 single point with electric field gradients (12 atoms, 120 k-points): 52 s on 4 vCPUs (Intel Xeon)."]}}